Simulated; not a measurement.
{"formula": "K2PdAs2", "space_group": "Cmcm", "property": "surface energy and band edges", "of": {"face": "(1 3 0)", "terminations": ["K, with K at 0.51 Å, As at 0.84 Å and K at 1.89 Å beneath it as cut", "K, with As at 0.34 Å and As at 1.77 Å beneath it as cut"]}, "method": {"name": "r²SCAN+rVV10 on a slab", "program": "dft"}, "notes": ["The cut isn't flat, but goes round some atoms.", "The slab's two sides differ, so its energy and stress are their means, and any pair of numbers is in the order of the terminations.", "The slab is bare and stoichiometric. A learned potential (PET-OMat) chose its cut."], "caution": "Some of these results are doubtful; see the notes after them.", "structure": {"cell": {"a": 6.437, "b": 14.308, "c": 5.954}, "sites": [["K", "4c", 0, 0.2046, 0.25], ["K", "4c", 0, 0.5821, 0.25], ["Pd", "4a", 0, 0, 0], ["As", "8g", 0.1871, 0.8869, 0.25]], "relaxed_in": "r²SCAN+rVV10", "starting_structure": "a calculated one from the Materials Project", "slab": {"atoms": 50, "thickness_A": 19.2, "surface_cell": {"a": 5.95, "b": 12.02, "gamma": 90.0}}}, "values": {"mean_surface_energy_J_per_m2": null, "ionisation_energy_eV": null, "electron_affinity_eV": null}, "ground_state": {"method": "r²SCAN+rVV10", "program": "dft", "energy_above_hull_meV_per_atom": 0, "magnetic_order": "none"}, "notes_on_the_results": {"notes": ["As cut, the slab has an electric field inside, from a polar cut or from charge that passes between its sides, and it wasn't relaxed. Another termination of this face needn't have one. Such a field tilts a slab's levels, and makes its energy depend on its thickness. So its figures are unreliable, and none is given as a value.", "The cut breaks 16.8 K–As (3.30 to 3.62 Å) bonds per nm², besides 2.8 K–K (3.66 Å) contacts, for the two new faces together.", "The remaining notes are on the crystal's structure and ground state.", "At its size, the gap in r²SCAN+rVV10 is typically 20 to 40% too narrow, by our tests, and can be under half the real one."], "on_the_method": {"known_error": "None applies, since it gives no value."}}, "run_times": {"this_property": ["The learned potential PET-OMat, first guess at the structure, which DFT may not use (10 atoms): 15 s on 4 vCPUs (AMD EPYC).", "The learned potential PET-OMat, screening and relaxations of candidate slabs, 4 runs (at most 128 atoms): from 54 s (1 face) to 4.5 min (13 faces) on 16 vCPUs (AMD EPYC), summing to 8.9 min.", "r²SCAN+rVV10 relaxation in a fixed cell, 3 runs (cell with vacuum): from 54 s (20 atoms, 16 k-points, 4 steps) to 3.3 min (40 atoms, 8 k-points, 6 steps) on 4 vCPUs (Intel Xeon), summing to 6.7 min.", "r²SCAN+rVV10 relaxation in a fixed cell, 3 runs (cell with vacuum): from 24 s (30 atoms, 16 k-points, 2 steps) to 2.2 min (60 atoms, 21 k-points, 7 steps) on 16 vCPUs (Intel Xeon), summing to 3.5 min.", "r²SCAN+rVV10 relaxation in a fixed cell (40 atoms, 21 k-points, cell with vacuum, 2 steps): 4 s on one H100 GPU.", "r²SCAN+rVV10 single point, 9 runs: from 8 s (10 atoms, 135 k-points) to 2.9 min (10 atoms, 850 k-points) on 4 vCPUs, summing to 8.6 min.", "r²SCAN+rVV10 single point, 7 runs (cell with vacuum): from 16 s (30 atoms, 9 k-points) to 3.2 min (50 atoms, 50 k-points) on 16 vCPUs, summing to 7.9 min.", "r²SCAN+rVV10 single point with band energies, 3 runs (cell with vacuum): from 63 s (30 atoms, 25 k-points, bands at 22 k-points) to 1.7 min (60 atoms, 40 k-points, bands at 18 k-points) on 16 vCPUs, summing to 4.5 min.", "r²SCAN+rVV10 single point with band energies, 2 runs (10 atoms, bands at 1 k-point): 6 s (75 k-points) and 7 s (90 k-points) on 4 vCPUs (AMD EPYC).", "HSE06 single point with band energies (10 atoms, 75 k-points, bands at 5 k-points): 24 s on 16 vCPUs (Intel Xeon).", "HSE06 single point, 3 runs (cell with vacuum): from 36 s (20 atoms, 9 k-points) to 6.2 min (40 atoms, 8 k-points) on 16 vCPUs (Intel Xeon), summing to 8.6 min.", "Together these used 10 vCPU-hours and 4 s of an H100.", "These runs were for 4 cuts of its faces together."]}}